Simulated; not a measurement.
{"series": "surface segregation, as the crystal changes (dopant: Sb; its sublattice: anion sites; face: (111)B-2×2; cover: none)", "what_changes": "the crystal", "about": "These values are gathered from the members' own records, and the series may have further members that aren't given here. A pair of members is compared in the methods that have both. The methods disagree on it if two put it in opposite orders, each by more than any stated margin, and it's otherwise too close to tell if one is within that margin. Signs are counted likewise. A percentage is null where the mean size is within the margin. Agreement between methods doesn't show that they're right.", "quantities": [{"quantity": "the segregation energy from a deep layer to the lowest site in the outermost layer of the atoms that it replaces, with any cover left in place, in eV", "methods_and_checks": ["Plane-wave PAW DFT on slabs in the DFT code, with no zero-point terms. The structures were relaxed with r²SCAN+rVV10, and any other method is a single point on those. This sort of step missed our check against measurements. Against 6 measured segregation enthalpies on Si(001) and Ge(001), r²SCAN+rVV10 was off by 0.29 eV on average (53% of their mean size), and too low in 4. On the same structures the error was 0.30 eV (53%) in HSE06-D3(BJ), 0.26 eV (47%) in rev-vdW-DF2, 0.28 eV (51%) in RPBE. Of 9 differences over 0.3 eV between those cases, r²SCAN+rVV10 had the right sign in 8, and was off by 0.39 eV (72%) on average. The references are all one laboratory's, from growth that may not have reached equilibrium, and no compound was checked. RPBE has no dispersion term, so can put a state that dispersion binds, as it does a large adsorbed molecule, far too high. The methods' agreement is therefore also counted without it. "], "members": [{"member": "GaAs", "r²SCAN+rVV10": -0.64, "HSE06-D3(BJ)": -0.55, "rev-vdW-DF2": -0.62, "RPBE": -0.67, "ωB97M-V": -0.57}, {"member": "InAs", "r²SCAN+rVV10": -0.43, "HSE06-D3(BJ)": -0.33, "rev-vdW-DF2": -0.4, "RPBE": -0.46}], "agreement": {"margin": 0.03, "all methods but RPBE": {"on_each_member's_sign": {"agree": 2, "disagree": 0}, "on_each_pair's_order": {"agree": 1, "disagree": 0}}, "all methods": {"on_each_member's_sign": {"agree": 2, "disagree": 0}, "on_each_pair's_order": {"agree": 1, "disagree": 0}}, "HSE06-D3(BJ) against r²SCAN+rVV10": {"on_each_member's_sign": {"agree": 2, "disagree": 0}, "on_each_pair's_order": {"agree": 1, "disagree": 0}, "mean_difference": 0.095, "mean_absolute_difference_as_percent_of_the_mean_size": 17.8, "mean_absolute_difference_in_changes_between_members_as_percent_of_their_mean_size": 4.8}, "rev-vdW-DF2 against r²SCAN+rVV10": {"on_each_member's_sign": {"agree": 2, "disagree": 0}, "on_each_pair's_order": {"agree": 1, "disagree": 0}, "mean_difference": 0.025, "mean_absolute_difference_as_percent_of_the_mean_size": 4.7, "mean_absolute_difference_in_changes_between_members_as_percent_of_their_mean_size": 4.8}, "RPBE against r²SCAN+rVV10": {"on_each_member's_sign": {"agree": 2, "disagree": 0}, "on_each_pair's_order": {"agree": 1, "disagree": 0}, "mean_difference": -0.03, "mean_absolute_difference_as_percent_of_the_mean_size": 5.6, "mean_absolute_difference_in_changes_between_members_as_percent_of_their_mean_size": 0.0}}}, {"quantity": "the segregation energy from a deep layer to the lowest site in the second outermost layer of the atoms that it replaces, with any cover left in place, in eV", "methods_and_checks": ["Plane-wave PAW DFT on slabs in the DFT code, with no zero-point terms. The structures were relaxed with r²SCAN+rVV10, and any other method is a single point on those. This sort of step missed our check against measurements. Against 6 measured segregation enthalpies on Si(001) and Ge(001), r²SCAN+rVV10 was off by 0.29 eV on average (53% of their mean size), and too low in 4. On the same structures the error was 0.30 eV (53%) in HSE06-D3(BJ), 0.26 eV (47%) in rev-vdW-DF2, 0.28 eV (51%) in RPBE. Of 9 differences over 0.3 eV between those cases, r²SCAN+rVV10 had the right sign in 8, and was off by 0.39 eV (72%) on average. The references are all one laboratory's, from growth that may not have reached equilibrium, and no compound was checked. RPBE has no dispersion term, so can put a state that dispersion binds, as it does a large adsorbed molecule, far too high. The methods' agreement is therefore also counted without it. "], "members": [{"member": "GaAs", "r²SCAN+rVV10": -0.27, "HSE06-D3(BJ)": -0.24, "rev-vdW-DF2": -0.25, "RPBE": -0.22, "ωB97M-V": -0.25}, {"member": "InAs", "r²SCAN+rVV10": -0.23, "HSE06-D3(BJ)": -0.2, "rev-vdW-DF2": -0.22, "RPBE": -0.19}], "agreement": {"margin": 0.03, "all methods but RPBE": {"on_each_member's_sign": {"agree": 2, "disagree": 0}, "on_each_pair's_order": {"agree": 0, "disagree": 0, "too_close_to_tell": 1}}, "all methods": {"on_each_member's_sign": {"agree": 2, "disagree": 0}, "on_each_pair's_order": {"agree": 0, "disagree": 0, "too_close_to_tell": 1}}, "HSE06-D3(BJ) against r²SCAN+rVV10": {"on_each_member's_sign": {"agree": 2, "disagree": 0}, "on_each_pair's_order": {"agree": 1, "disagree": 0}, "mean_difference": 0.03, "mean_absolute_difference_as_percent_of_the_mean_size": 12.0, "mean_absolute_difference_in_changes_between_members_as_percent_of_their_mean_size": 0.0}, "rev-vdW-DF2 against r²SCAN+rVV10": {"on_each_member's_sign": {"agree": 2, "disagree": 0}, "on_each_pair's_order": {"agree": 0, "disagree": 0, "too_close_to_tell": 1}, "mean_difference": 0.015, "mean_absolute_difference_as_percent_of_the_mean_size": 6.0, "mean_absolute_difference_in_changes_between_members_as_percent_of_their_mean_size": 25.0}, "RPBE against r²SCAN+rVV10": {"on_each_member's_sign": {"agree": 2, "disagree": 0}, "on_each_pair's_order": {"agree": 0, "disagree": 0, "too_close_to_tell": 1}, "mean_difference": 0.045, "mean_absolute_difference_as_percent_of_the_mean_size": 18.0, "mean_absolute_difference_in_changes_between_members_as_percent_of_their_mean_size": 25.0}}}]}